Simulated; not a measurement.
{"formula": "KTaO3", "space_group": "Pm-3m", "property": "a first look at the phonon spectrum and its stability", "method": {"name": "harmonic phonons in a learned potential, starting from the crystal as relaxed in r²SCAN", "program": "the learned potential PET-OMAD", "settings": {"potential": "PET-OMAD"}, "run_in": "PET-OMAD", "by_quantity": ["standard entropy: PET-OMAD, harmonic, on a structure that the potential relaxed and DFT didn't, at 298 K", "heat capacity: PET-OMAD, harmonic, at constant volume, on a structure that the potential relaxed and DFT didn't, at 298 K", "highest phonon at Γ without LO–TO splitting: PET-OMAD, harmonic, on a structure that the potential relaxed and DFT didn't"], "in_general": "The potential, and not DFT, relaxes the crystal. Force constants come from moving each atom in a supercell. A potential has no electric fields or spins, so the LO–TO splitting is missing. In PET-MAD, 14 of 217 non-magnetic crystals known at room temperature have imaginary modes, and nine in ten of the stable ones' entropies lie within 8% of measured ones (CRC Handbook; Robie and Hemingway, 1995). The potential gives the forces, and no DFT is run. Our own scripts relax the crystal, and find the force constants and frequencies at the calculated wavevectors. phonopy interpolates, and the scripts sum over its modes."}, "notes": ["Dispersion: every mode's frequency in cm⁻¹ along three lines from Γ, in the reciprocal axes of the conventional cell, up to the wave that doubles the primitive cell. A point with * is interpolated."], "structure": {"cell": {"a": 3.99}, "sites": [["K", "1a", 0, 0, 0], ["Ta", "1b", 0.5, 0.5, 0.5], ["O", "3c", 0, 0.5, 0.5]], "relaxed_in": "r²SCAN", "starting_structure": "a measured one from the Crystallography Open Database"}, "values": {"has_no_imaginary_phonon_by_a_learned_potential": true, "lowest_optical_phonon_at_Γ_(negative_if_imaginary)_by_a_learned_potential_in_cm⁻¹": 109, "highest_phonon_at_Γ_without_the_LO_shift_by_a_learned_potential_in_cm⁻¹": 526, "lowest_phonon_among_the_waves_that_double_the_cell_(negative_if_imaginary)_by_a_learned_potential_in_cm⁻¹": 60, "most_imaginary_phonon_(negative_or_0_if_there_is_none)_by_a_learned_potential_in_cm⁻¹": 0, "top_of_the_phonon_spectrum_by_a_learned_potential_in_cm⁻¹": 903, "mean_phonon_frequency_by_a_learned_potential_in_cm⁻¹": 310, "ratio_of_the_lowest_phonon_gap's_upper_edge_to_its_lower_(1_if_there_is_no_gap)_by_a_learned_potential": 1.11, "zero-point_energy_by_a_learned_potential_in_meV_per_atom": 57.6, "vibrational_entropy_at_298_K_by_a_learned_potential_in_J/(K·mol_of_atoms)": 22.3, "harmonic_heat_capacity_at_298_K_by_a_learned_potential_in_J/(K·mol_of_atoms)": 20.3}, "notes_on_the_results": {"notes": ["Harmonic phonons in the learned potential PET-OMAD, which learned PBEsol, from moving each atom in a supercell at least 13 Å across. The potential itself relaxed the crystal, to 12.66 Å³ per atom, and every value here is for that structure, which DFT didn't relax. The potential has no electric fields, so a polar insulator's LO–TO splitting is missing, and the top of its spectrum may be too low.", "Stability: no mode is imaginary at the wavevectors that were calculated, and the interpolation finds none between them, though it can miss a weak instability to a uniform strain.", "At Γ the optical modes are at 109 (×3), 175 (×3), 257 (×3) and 526 (×3) cm⁻¹. The whole spectrum's top is 903 cm⁻¹.", "On the zone's boundary, where a wave doubles the cell, the lowest mode at each point is 60 cm⁻¹ at X, 60 cm⁻¹ at M and 150 cm⁻¹ at R. The softest has 99% of its kinetic energy on Ta, and moves the atoms mostly across the wavevector. Ta moves furthest.", "Branches, with each element's share of their kinetic energy: 12 from 0 to 426 cm⁻¹ (50% O, 25% K, 25% Ta); 3 from 472 to 903 cm⁻¹ (99% O). The gap between them is 46 cm⁻¹ wide, and the frequency of its upper edge is 1.11 times that of its lower edge.", "The mean frequency is 310 cm⁻¹. By element it is 163 for K, 173 for Ta and 404 for O. At 298 K the root-mean-square displacement along one axis is 0.089 Å for K, 0.057 Å for Ta and 0.078 Å for O.", "The zero-point energy is 57.6 meV per atom, and the vibrational free energy, with it, is 26 meV per atom at 298 K, −70 at 600 K and −254 at 1000 K. At 298 K the entropy is 22.3 and the heat capacity at constant volume 20.3 J/(K·mol of atoms), which is 81% of 3R. These leave out anharmonicity, thermal expansion and any part of the electrons or spins.", "Along (ζ, 0, 0), ζ = 0: 0 (×3), 109 (×3), 175 (×3), 257 (×3), 526 (×3); ζ = 1/8*: 44 (×2), 76, 133 (×2), 167, 184 (×2), 261, 263 (×2), 277, 526 (×2), 590; ζ = 1/4*: 65 (×2), 135, 150 (×2), 180, 207 (×2), 269, 282 (×2), 369, 521 (×2), 731; ζ = 3/8*: 65 (×2), 152 (×2), 172, 194, 206 (×2), 276, 307 (×2), 399, 510 (×2), 811; ζ = 1/2: 60 (×2), 154 (×2), 183, 197 (×2), 206, 279, 319 (×2), 409, 503 (×2), 824.", "Along (ζ, ζ, 0), ζ = 0: as above; ζ = 1/8*: 55, 73, 100, 144, 162, 167, 195, 197, 255, 268, 276, 334, 524, 539, 643; ζ = 1/4: 56, 115, 154, 157, 176, 194, 223, 235, 284, 292, 313, 412, 505, 563, 836; ζ = 3/8*: 44, 136, 150, 155, 179, 218, 224, 282, 312, 327, 338, 426, 482, 577, 883; ζ = 1/2: 60, 146 (×2), 153, 155, 233 (×2), 320 (×2), 343 (×2), 425, 472, 581, 873.", "Along (ζ, ζ, ζ), ζ = 0: as above; ζ = 1/8*: 83 (×2), 114, 158, 167 (×2), 208 (×2), 247, 286 (×2), 362, 539 (×2), 688; ζ = 1/4*: 133 (×2), 144, 184 (×2), 201, 216, 239 (×2), 354 (×2), 415, 559 (×2), 861; ζ = 3/8*: 160 (×3), 173, 175 (×2), 241 (×2), 248, 397 (×2), 408, 561 (×2), 882; ζ = 1/2: 150 (×3), 169 (×3), 252 (×3), 410 (×3), 558 (×2), 903."]}, "run_times": {"this_calculation": ["The learned potential PET-OMAD, relaxation, and finite-displacement phonons in a supercell (160 atoms, 30 displacements): 18 s on 4 vCPUs (AMD EPYC).", "phonopy, phonon spectrum and thermal properties from given force constants (5 atoms): 2 s on 4 vCPUs (AMD EPYC).", "phonopy, phonon dispersion from given force constants (5 atoms): 2 s on 4 vCPUs (AMD EPYC).", "Together these used 88 vCPU-seconds."]}}